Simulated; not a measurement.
{"formula": "P2TeS6", "space_group": "R3", "property": "point defect", "of": {"defect": "Cl on S's site", "site": ["S", "9b", -0.0084, 0.3126, 0.9712]}, "method": {"name": "HSE06 supercell at one k-point, with the atoms held where r²SCAN+rVV10 left them after a search in PBEsol, and corrected for its size", "program": "VASP 6.6.1, with our DFT code for the band gap and the permittivities, and pydefect 0.10.1 for the correction"}, "notes": ["Charges from +3 to −1 were calculated, in a supercell of 54 atoms whose images lie 11.4 Å apart. There, at one mean-value k-point, away from Γ, VASP relaxed 16 defect structures with PBEsol, and then, with r²SCAN+rVV10, the best at each charge that the defect held. A relaxation stops, often at its first step in the second functional, once it is predicted to gain under 4 meV more in the first or 8 meV in the second, and that gain is counted. One that runs out of steps may have up to 50 meV left. The size correction (after Kumagai and Oba) uses a static permittivity of 6 to 32 by axis. Of two sites it is on the one that is lowest at a charge of +1, by 0.01 eV in PBEsol. Its other charges were started only there, and on another site its levels may differ.", "Only the nearest neighbours are listed, so longer bonds may be left out.", "The remaining notes are on the crystal's structure and ground state.", "The gap in r²SCAN+rVV10 is typically 20 to 30% too narrow, by our tests.", "With spin–orbit coupling a gap in r²SCAN+rVV10 is usually too narrow, so it needn't be nearer the real one than the gap without."], "caution": "Some of these results are doubtful; see the notes after them.", "values": {"host_band_gap_eV": 1.99, "stable_charges": [1, 0, -1], "transition_levels": [{"charges": "+1/0", "above_valence_band_eV": 1.21, "below_conduction_band_eV": 0.78}, {"charges": "0/-1", "above_valence_band_eV": 1.27, "below_conduction_band_eV": 0.72}]}, "structure": {"cell": {"a": 6.141, "c": 19.541}, "sites": [["P", "3a", 0, 0, 0], ["P", "3a", 0, 0, 0.1136], ["Te", "3a", 0, 0, 0.3896], ["S", "9b", 0, 0.6828, 0.1427], ["S", "9b", -0.0084, 0.3126, 0.9712]], "relaxed_in": "r²SCAN+rVV10", "starting_structure": "a guess, made by putting other elements into another crystal's structure, and relaxing or resizing it with learned potentials"}, "ground_state": {"method": "r²SCAN+rVV10", "program": "our DFT code", "energy_above_hull_meV_per_atom": 0, "magnetic_order": "none"}, "notes_on_the_results": {"notes": ["VASP then ran HSE06 on three of the defect's structures and on the perfect cell, with the atoms held. Those are the states that were stable in r²SCAN or might become so, and the hybrid hasn't tested any other charge. The valence-band top is the perfect cell's highest level, moved by r²SCAN's step from its k-point to the true top, and the gap of 2.0 eV is HSE06's by our DFT code. These values leave out spin–orbit coupling, which narrows the ground state's gap by 0.17 eV.", "As the Fermi level rises through the gap, the defect's charge goes from +1 to 0, then −1. (+1/0) lies 1.21 eV above the valence-band top and 0.78 eV below the conduction-band bottom. (0/−1) lies 1.27 eV above the valence-band top and 0.72 eV below the conduction-band bottom.", "Counting from the valence-band top, the study from r²SCAN+rVV10's energies, in the same gap, has (+1/0) at 1.09 eV; (0/−1) at 1.27 eV.", "At a charge of +1, it has 1 P at 2.07 Å, where S had 1 P at 2.03 Å, and lies 0.3 Å off the site. At a charge of 0, with one unpaired electron and 84% of the atoms' spin on one Te and one S, it has 1 P at 2.03 Å, where S had 1 P at 2.03 Å, and lies 0.5 Å off the site. At a charge of −1, it has 1 Te at 2.44 Å and 1 P at 2.91 Å, where S had 1 P at 2.03 Å, and lies 0.7 Å off the site.", "The charge 0 is stable by only 0.03 eV, which is within this method's error, so it may not be stable at all."], "on_the_method": {"known_error": "Twenty donors' levels were 0.13 eV from measured ones on average, but the eight deeper than 0.1 eV were 0.3 off and the worst 1.2."}}, "run_times": {"this_property": ["Our DFT code, r²SCAN single point, 2 runs (9 atoms): 8 s (4×4×4 k-mesh) and 14 s (200 k-points) on 4 vCPUs (AMD EPYC).", "Our DFT code, r²SCAN single point with band energies, 3 runs (9 atoms, 4×4×4 k-mesh): from 30 s (bands at 30 k-points) to 37 s (bands at 49 k-points) on 4 vCPUs (Intel Xeon), summing to 1.7 min.", "Our DFT code, HSE06 single point with band energies (9 atoms, 4×4×4 k-mesh, bands at 3 k-points): 92 s on 16 vCPUs (AMD EPYC).", "Our DFT code, r²SCAN single point with band energies (9 atoms, 98 k-points, bands at 4 k-points): 6 s on 4 vCPUs (AMD EPYC).", "Our DFT code, r²SCAN DFPT Γ-point phonons, permittivity and Born charges with their ground state (9 atoms, 81 k-points, further k-points of its own for the field's response): 22 s on 16 vCPUs (AMD EPYC).", "pydefect, finite-size charge corrections, 17 runs: 2 to 3 s each on 4 vCPUs (AMD EPYC), summing to 41 s.", "Its runs, timed or not, include those on the perfect crystal, and the semilocal search for the defect's structures."]}}